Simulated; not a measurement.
{"material": "Pm-3m BaZrO₃(100) on Fm-3m Ag(100)", "what": "A dielectric film's permittivity, and the inverse capacitance of its ideal interface, calculated in r²SCAN+rVV10", "check_against_measurements": "The interface capacitance from this method failed its check against measurements, so it is only an ideal, abrupt interface's and shouldn't be taken for a real device's. On six measured capacitors it did worse than guessing, being about 60 m²/F too low for two of amorphous Al₂O₃, for which sapphire stood in, and from 7 too low to 9 too high for the others. The permittivities were far better than guessing, but also missed the bars that were set beforehand: the static one through a few crystals with soft modes, and the electronic one narrowly.", "cell": {"method": "Both lattices are from r²SCAN+rVV10 in VASP, and the electrode is strained to fit the film. This is the pair's smallest fit, whose faces needn't be those that would grow. The learned potential PET-MAD, with D3's dispersion, relaxed 32 placings and chose the endings and how the two lie. r²SCAN+rVV10 in our DFT code then relaxed the stack to 0.01 eV/Å, within any symmetry that it nearly had, and with the electrode's last 3 Å held where that potential left it. The DFT runs have no spin. It wasn't searched for unstable modes, and nothing tests whether the two would react.", "film": {"bulk_lattice_lengths_A": [4.195, 4.195, 4.195], "atoms": 30, "thickness_between_outer_atoms_A": 23.0, "plane_at_the_interface_before_relaxing": "1 Zr and 2 O"}, "electrode": {"bulk_lattice_lengths_A": [4.083, 4.083, 4.083], "atoms": 10, "thickness_between_outer_atoms_A": 7.8, "plane_at_the_interface_before_relaxing": "2 Ag", "strain_in_the_plane": "+2.7% and +2.7%"}, "shortest_distance_across": "2.48 Å, from the electrode's Ag to the film's O"}, "definitions": "The permittivity is along the film's normal. For a film of thickness t, 1/C per area is t/(ε ε₀) plus this one interface's inverse capacitance, and a capacitor's other interface adds its own. t counts from where the film would begin if all its atoms had the density of its middle, and each Å by which that plane is moved into the film adds 11.29/ε m²/F. A negative value only means that the film acts thinner than t. The added oxide thickness is the same quantity in Å of SiO₂. The electrode's imperfect screening is included. A small part of that, the Fermi level's rise within its bands, was worked out from its levels outside the program. Here t counts from 1.09 Å above the electrode's highest atom. Our DFT code's own output counts t from the input's dielectric_boundary, midway between the two sides, and lacks that small part, so it prints another value.", "with_relaxed_ions": {"method": "r²SCAN+rVV10, on 6×6 k-points with 0.15 eV of Gaussian smearing. A charged sheet over the film draws in 3×10¹² electrons per cm², and the values come from a straight line through the potential's change in the film. The ions relax in its field, at 0 K, with the film free along its normal and in shear but clamped in its plane. Constant forces cancel those that the first relaxation left.", "program": "Our DFT code (PAW, 500 eV)", "known_error": "The permittivity was a median of 4% from measurements at room temperature, on 39 crystals, but four of the five measured above 30 came out 18 to 110% too high. The inverse capacitance failed its check, and in trials on about 40 stacks a thicker film, a tighter relaxation or an electrode's finer k-mesh moved it by up to 0.8 m²/F, but for one that then fell into another structure. Along one direction, this crystal's permittivity was 37% too high in a stack and 42% in the bulk.", "warnings": ["Some of these results are doubtful; see the notes after them."], "errors_from_the_lines_bend_and_any_leak_alone": {"permittivity": 1.0, "inverse_capacitance_m2_per_F": 0.06}, "static_permittivity": 49.5, "inverse_interface_capacitance_m2_per_F": 1.6, "added_oxide_thickness_A": 0.5, "notes_on_the_results": {"warnings": ["The gate stack's results may be inaccurate because the permittivity varies by 2.0% near the middle of the film. Use a thicker film of one material.", "So high a permittivity rests on a soft mode, and is very sensitive to the lattice and the temperature."]}}, "with_frozen_ions": {"method": "r²SCAN+rVV10, on 6×6 k-points with 0.15 eV of Gaussian smearing. A charged sheet over the film draws in 3×10¹² electrons per cm², and the values come from a straight line through the potential's change in the film. The ions are frozen.", "program": "Our DFT code (PAW, 500 eV)", "known_error": "The permittivity was 5% too high on average, against 36 measured crystals. This inverse capacitance wasn't compared with measurements. A k-mesh twice as fine moved it by up to 0.3 m²/F on ten electrodes. VASP repeated it within 0.5 on five of the six stacks that had a value in both codes.", "errors_from_the_lines_bend_and_any_leak_alone": {"permittivity": 0.009, "inverse_capacitance_m2_per_F": 0.06}, "electronic_permittivity": 4.51, "inverse_interface_capacitance_m2_per_F": 0.4, "added_oxide_thickness_A": 0.2}, "bulk_crystal": {"method": "The dielectric response of the film's bulk crystal in r²SCAN+rVV10, along the film's normal, at 0 K and in a fixed cell", "program": "our DFT code", "known_error": "Against measurements, the electronic value was 5% too high on average (41 crystals). The static one was a median of 5% off (43), but up to 60% too high where a mode is soft, and over three times too high in rutile.", "pressure_at_this_lattice_GPa": -0.2, "static_permittivity": 50.1, "electronic_permittivity": 4.51}, "structure": {"about": "As relaxed above. The first 30 atoms are the film's.", "cell_in_the_plane_A": [[4.195, 0.0], [0.0, 4.195]], "symbols": "Ba O Zr O O Ba O Zr O O Ba O Zr O O Ba O Zr O O Ba O Zr O O Ba O Zr O O Ag Ag Ag Ag Ag Ag Ag Ag Ag Ag", "positions_A": "0.00 0.00 39.03; 2.10 2.10 39.17; 2.10 2.10 37.13; 4.20 2.10 37.10; 2.10 4.20 37.10; 0.00 4.20 34.96; 2.10 2.10 34.99; 2.10 2.10 32.90; 0.00 2.10 32.89; 2.10 0.00 32.89; 0.00 0.00 30.79; 2.10 2.10 30.80; 2.10 2.10 28.70; 0.00 2.10 28.70; 2.10 0.00 28.70; 0.00 0.00 26.60; 2.10 2.10 26.60; 2.10 2.10 24.51; 0.00 2.10 24.51; 2.10 0.00 24.51; 0.00 0.00 22.40; 2.10 2.10 22.41; 2.10 2.10 20.33; 0.00 2.10 20.32; 2.10 0.00 20.32; 0.00 0.00 18.17; 2.10 2.10 18.21; 2.10 2.10 16.19; 0.00 2.10 16.24; 2.10 0.00 16.24; 2.10 0.00 6.00; 2.10 2.10 7.92; 2.10 0.00 9.88; 2.10 2.10 11.87; 2.10 0.00 13.77; 4.20 2.10 6.00; 0.00 0.00 7.92; 0.00 2.10 9.88; 4.20 0.00 11.83; 0.00 2.10 13.77"}, "run_times": ["structure search with the learned potential PET-MAD and D3 (40 atoms): 65 s on 16 vCPUs (Intel Xeon).", "r²SCAN+rVV10 relaxation of the stack in our DFT code (40 atoms): 69 s on 16 vCPUs (AMD EPYC).", "r²SCAN+rVV10 gating of the stack with frozen ions in our DFT code (40 atoms): 95 s on 16 vCPUs (AMD EPYC).", "r²SCAN+rVV10 gating of the stack with relaxed ions in our DFT code (40 atoms): 199 s on 16 vCPUs (AMD EPYC).", "r²SCAN+rVV10 dielectric response of the bulk crystal in our DFT code (5 atoms): 16 s on 16 vCPUs (AMD EPYC)."]}